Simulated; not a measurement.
{"formula": "AgAlS2", "space_group": "I-42d", "property": "relaxed structure and ground state", "method": {"name": "vdW-DF-cx", "program": "VASP 6.6.1", "in_general": "The crystal is relaxed with density functional theory in VASP, a plane-wave PAW code, using vdW-DF-cx, a nonlocal van der Waals functional, with spin. DFT starts from a learned potential's guess (PET-MAD or PET-OMat) where that lies near the starting structure, and from the starting structure too where the guess goes far. A few collinear magnetic orders are tried wherever a moment survives, and the relaxation keeps the starting symmetry unless such an order lowers it. All this is at 0 K, for perfectly ordered crystals, without zero-point energy, spin–orbit coupling or a Hubbard U. VASP gives the energies, forces and stresses, and our own optimiser moves the atoms and the cell, with the stress corrected for the finite cutoff."}, "values": {"volume_Å3_per_atom": 20.93, "density_g_per_cm3": 3.95, "formation_energy_eV_per_atom": -0.773, "band_gap_eV": 1.9, "least_direct_gap_eV": 1.9, "magnetic_order": "none"}, "structure": {"cell": {"a": 5.678, "c": 10.384}, "sites": [["Ag", "4a", 0, 0, 0], ["Al", "4b", 0, 0, 0.5], ["S", "8d", 0.2896, 0.25, 0.125]], "relaxed_in": "vdW-DF-cx", "starting_structure": "a measured one from the Crystallography Open Database", "before_relaxation": {"space_group": "I-42d", "cell": {"a": 5.695, "c": 10.26}, "sites": [["Ag", "4a", 0, 0, 0], ["Al", "4b", 0, 0, 0.5], ["S", "8d", 0.3, 0.25, 0.125]]}}, "measured": ["Measured at an unlisted temperature: a = 5.695 Å and c = 10.260 Å (Hahn et al., Zeitschrift für anorganische und allgemeine Chemie, 1953; COD 1509153). The relaxed volume is 0.6% larger. In the measured cell, the relaxed fractional coordinates put every atom within 0.06 Å of its measured place."], "notes_on_the_results": {"notes": ["Relaxed AgAlS₂: space group I-42d, 8 atoms in the primitive cell, 20.93 Å³ per atom, 3.95 g/cm³", "Neighbours: Ag has 4 S at 2.53 Å [AgS₄ tetrahedron, angles 105 to 118°]. Al has 4 S at 2.26 Å [AlS₄ tetrahedron]. S has 2 Al at 2.26 Å (116° apart) and 2 Ag at 2.53 Å. The shortest Ag–Ag distance is 3.85 Å, Ag–Al 3.85 Å and Al–Al 3.85 Å.", "Formation energy: −0.773 eV per atom, from fcc Ag (space group Fm-3m), fcc Al (space group Fm-3m) and orthorhombic S₈ (space group Fddd).", "Magnetism: no moments survive from a start with parallel spins.", "Band gap (vdW-DF-cx): 1.90 eV, direct, at Γ."]}, "run_times": {"this_calculation": ["VASP, vdW-DF-cx single point, 2 runs (8 atoms): 26 s (32 k-points, spin-polarised, light settings) and 42 s (147 k-points) on 16 vCPUs (AMD EPYC).", "The learned potential PET-OMat, finite-difference Hessian to precondition DFT's relaxation (8 atoms): 12 s on 4 vCPUs (AMD EPYC).", "VASP, vdW-DF-cx relaxation (8 atoms, 32 k-points, 4 steps): 84 s on 16 vCPUs (Intel Xeon).", "VASP, vdW-DF-cx single point with band energies (8 atoms, 75 k-points, bands at 53 k-points): 52 s on 16 vCPUs (Intel Xeon).", "Together these used 55 vCPU-minutes."]}}